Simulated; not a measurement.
{"formula": "MgPd2CuH", "space_group": "P4/mmm", "property": "optical response and colour of a metal", "method": {"name": "r²SCAN", "program": "dft", "known_error": "In our tests on 21 metals, its reflectance near 633 nm missed the measured one by 4 percentage points in the median, but by 19 to 28 in copper, TiN and AuAl₂, and in an earlier test by 38 in VN."}, "notes": ["The spectrum is that of independent particles, without local fields or spin–orbit coupling. The free electrons' damping isn't calculated, but taken as 0.1 eV. The transitions between bands are smeared by 0.1 eV, and their lifetimes, which would smooth peaks and dips, are left out.", "A reflectance is a flat surface's at normal incidence, and the colour is that of its mirror reflection in daylight. They and ε are means over polarisations. The film is free-standing and has that mean ε, and the sunlight is AM1.5G. The sphere is far smaller than the wavelength, and a value for a range is a mean over photon energy. The dip is the lowest clear local minimum from 390 to 750 nm, and its place is only rough.", "r²SCAN puts the filled d bands of Cu too high, so any transitions from them begin too low, in a true metal by some tenths of an eV.", "The lowest plasmon is taken as the first energy at which ε₁ rises through zero with an ε₂ under 2, or under 5 if that zero is sharp."], "values": {"unscreened_plasma_energy_of_free_electrons_eV": 3.82, "least_unscreened_plasma_energy_over_polarisations_eV": 3.63, "polarisation_of_plasmon_and_onset": "along c", "lowest_plasmon_eV": null, "interband_onset_eV": null, "reflectance_percent": {"450 nm": 61, "550 nm": 64, "633 nm": 61, "650 nm": 62}, "permittivity_at_633_nm": {"ε1": -5.1, "ε2": 22}, "dip_in_reflectance": {"wavelength_nm": 620, "reflectance_percent": 61}, "interband_ε2": {"0.5 eV": 7.9, "0.75 eV": 14, "1 eV": 37, "1.25 eV": 59, "1.5 eV": 34, "2 eV": 22, "3 eV": 7.8, "5 eV": 4.0}, "plasmonic_quality_−ε1/ε2_at_633_nm": 0.23, "colour_CIELAB": {"L*": 83, "a*": -3, "b*": 2, "C*": 4}, "sunlight_absorbed_by_an_opaque_piece_percent": 38, "daylight_through_a_10_nm_film_percent": 21, "width_of_hyperbolic_range_eV": 0.0, "absorption_of_a_small_sphere_in_water_um2_per_um3": {"400 to 700 nm": 19, "700 to 1350 nm": 3.3}, "mean_interband_ε2_from_800_to_2500_nm": 33}, "structure": {"cell": {"a": 4.034, "c": 3.662}, "sites": [["Mg", "1a", 0, 0, 0], ["Pd", "2e", 0, 0.5, 0.5], ["Cu", "1c", 0.5, 0.5, 0], ["H", "1d", 0.5, 0.5, 0.5]], "relaxed_in": "r²SCAN", "starting_structure": "a calculated one from the Open Quantum Materials Database"}, "ground_state": {"method": "r²SCAN", "program": "dft", "energy_above_hull_meV_per_atom": 0, "magnetic_order": "none"}, "notes_on_the_results": {"notes": ["The free electrons' plasma energy is 3.82 eV (3.6 across c and 4.2 along c). The plasmon is given for light polarised along c, where the crystal conducts best. That polarisation's ε₁ first rises through zero at 0.61 eV, but with an ε₂ of 23 that is too damped to count as a plasmon. That polarisation has no plasmon up to 24 eV.", "Up to 8 eV, the mean ε₂ of the transitions between bands has a local peak of 62 at 1.2 eV. For light polarised along c, the ε₂ of the transitions between bands is already over 1 at 0.3 eV, the lowest energy that is looked at, so no onset is given.", "At 633 nm, depending on the polarisation, it reflects 60% across c and 63% along c, a contrast of 4 points by the unrounded values.", "Between 0.5 and 5 eV, a small sphere of it in water absorbs with its most prominent peak at 4.60 eV, where its cross-section for each volume is 90 μm² per μm³ and ε is −1.9 + 4.0i for the polarisation that absorbs most. The sphere's plasmon needs ε₁ near −3.5 and a small ε₂.", "From 5.10 eV to 5.48 eV, ε₁ is negative for one polarisation and positive for another, and that is the widest of several such stretches. But to count as hyperbolic it has to be larger in size than ε₂ in both, and no such range is 0.05 eV wide. Within that stretch it comes nearest at 5.26 eV, where ε is 0.20 + 4.1i across c and −0.18 + 3.7i along c."]}, "run_times": {"this_property": ["r²SCAN single point with independent-particle optics (5 atoms, 972 k-points, 65 bands, k·p interpolation between the k-points): 51 s on 4 vCPUs (Intel Xeon)."]}}